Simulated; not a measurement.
{"material": "amorphous Hf₀.₅In₀.₅O₁.₅N₀.₁₇ on GaN", "family": "amorphous insulators on GaN and silicon carbide", "design": {"channel": "GaN", "host": "Hf", "guest": "In", "share": 0.5, "nitrogen": 0.1}, "what": "one periodic stack of amorphous Hf₀.₅In₀.₅O₁.₅N₀.₁₇ and GaN(0001), with two interfaces", "formula": "Ga120Hf22In22H18N128O74", "method": "Quenched from the melt with the learned potential PET-MAD, and partly relaxed in r²SCAN with the channel's inner planes held. The barriers use this stack's line-up, HSE06 edges for the channel, and dielectric-dependent PBE0 edges for the vibrating glass. The channel is two mirrored halves, whose backs are capped with hydrogen and face each other across a gap.", "check_against_measurements": {"summary": "Barriers for holes were compared with 18 photoemission values from three groups, mostly of simple oxides on GaN. A change of insulator within one group's values was 0.63 eV off, against 1.03 eV for predicting no change, but among the metal oxides alone it was hardly better than predicting no change. Barriers for electrons failed the same check (1.6 eV off, no better than no change), and oxynitrides, the interface's own dipole and the other properties are unchecked.", "properties": {"barrier for holes": {"bar": "missed, with an error in a change of 0.63 eV, where 0.5 was allowed and predicting no change gives 1.03", "least_change_taken_as_resolved": "0.65 eV"}}, "failed": {"barrier for electrons": "an error in a change of 1.63 eV, against a bar of 0.50 and 1.60 for predicting no change"}}, "known_limit": "Against 12 measured cases on GaN and SiC, ten of this method's conduction edges were within about 0.8 eV, as often high as low. MgO's was about 3 eV too low, and that of an oxide of Al and Ti 1.5 eV too high. So a change in the barrier for electrons between insulators was no better than predicting none.", "caveats": ["By our own rule, a cell is partly crystallised if its cations' strongest Bragg peak is over half a perfect crystal's. Glassy ones have 0.15 to 0.4 of it, and some lie between.", "The hybrid's gaps of these glasses can miss those of real films by about 2 eV either way. Silica's is 9.9 eV against a measured 8.9 (Afanas'ev and Stesmans, 2000), and MgO's barriers on GaN are 2.3 eV for holes and 0.1 for electrons, against a measured 1.2 and 2.8 (Supardan and colleagues, 2019)."], "against_photoemission": "This very pair wasn't compared. In the check's HfO₂ on GaN, the barrier for holes is 0.31 eV above the median of 2 series of measurements (whose values span 1.3 eV). Nitrogen moves the valence edge, and this design may miss by another amount.", "quench_ps": 13.8, "partly_crystallised": false, "strongest_bragg_peak_of_the_cations": 0.23, "barriers_ev": {"electrons": -0.507, "holes": 0.958}, "r2scan_gap_at_one_k_point_ev": 1.66, "largest_force_left_ev_angstrom": 0.107, "structure_from_learned_potential": {"lattice_angstrom": [[9.567, 5.524, 0.0], [-9.567, 5.524, 0.0], [0.0, 0.0, 47.176]], "sites_fractional": [["Ga", 0.9997, 0.5021, 0.5938], ["Ga", 0.163, 0.8356, 0.5927], ["Ga", 0.994, 0.0015, 0.5961], ["Ga", 0.1661, 0.3361, 0.595], ["Ga", 0.3339, 0.6729, 0.5953], ["Ga", 0.3357, 0.173, 0.5972], ["Ga", 0.5005, 0.5058, 0.5961], ["Ga", 0.6654, 0.8393, 0.5952], ["Ga", 0.498, 0.0052, 0.5928], ["Ga", 0.668, 0.3345, 0.5931], ["Ga", 0.83, 0.6656, 0.5962], ["Ga", 0.8308, 0.1696, 0.5947], ["N", 0.1664, 0.6691, 0.5806], ["N", 0.3303, 0.0056, 0.581], ["N", 0.1674, 0.1689, 0.5821], ["N", 0.3332, 0.5043, 0.5822], ["N", 0.4987, 0.8374, 0.5809], ["N", 0.5004, 0.3386, 0.582], ["N", 0.6656, 0.6706, 0.5821], ["N", 0.8307, 0.0027, 0.5809], ["N", 0.6664, 0.1686, 0.5798], ["N", 0.8334, 0.5027, 0.5807], ["N", 0.9934, 0.8338, 0.5815], ["N", 0.001, 0.3365, 0.5811], ["Ga", 0.167, 0.6668, 0.5395], ["Ga", 0.3329, 0.0014, 0.5397], ["Ga", 0.1669, 0.1665, 0.5405], ["Ga", 0.3334, 0.5005, 0.5403], ["Ga", 0.5, 0.8335, 0.5398], ["Ga", 0.4993, 0.3337, 0.5402], ["Ga", 0.6667, 0.6672, 0.5404], ["Ga", 0.8332, 0.0002, 0.54], ["Ga", 0.6673, 0.1669, 0.5391], ["Ga", 0.8336, 0.5009, 0.5396], ["Ga", 0.9982, 0.8334, 0.5401], ["Ga", 0.0002, 0.3335, 0.5398], ["N", 0.0, 0.5, 0.5261], ["N", 0.1667, 0.8333, 0.5261], ["N", 0.0, 0.0, 0.5261], ["N", 0.1667, 0.3333, 0.5261], ["N", 0.3333, 0.6667, 0.5261], ["N", 0.3333, 0.1667, 0.5261], ["N", 0.5, 0.5, 0.5261], ["N", 0.6667, 0.8333, 0.5261], ["N", 0.5, 0.0, 0.5261], ["N", 0.6667, 0.3333, 0.5261], ["N", 0.8333, 0.6667, 0.5261], ["N", 0.8333, 0.1667, 0.5261], ["Ga", 0.0, 0.5, 0.4846], ["Ga", 0.1667, 0.8333, 0.4846], ["Ga", 0.0, 0.0, 0.4846], ["Ga", 0.1667, 0.3333, 0.4846], ["Ga", 0.3333, 0.6667, 0.4846], ["Ga", 0.3333, 0.1667, 0.4846], ["Ga", 0.5, 0.5, 0.4846], ["Ga", 0.6667, 0.8333, 0.4846], ["Ga", 0.5, 0.0, 0.4846], ["Ga", 0.6667, 0.3333, 0.4846], ["Ga", 0.8333, 0.6667, 0.4846], ["Ga", 0.8333, 0.1667, 0.4846], ["N", 0.1667, 0.6667, 0.4711], ["N", 0.3333, 1.0, 0.4711], ["N", 0.1667, 0.1667, 0.4711], ["N", 0.3333, 0.5, 0.4711], ["N", 0.5, 0.8333, 0.4711], ["N", 0.5, 0.3333, 0.4711], ["N", 0.6667, 0.6667, 0.4711], ["N", 0.8333, 1.0, 0.4711], ["N", 0.6667, 0.1667, 0.4711], ["N", 0.8333, 0.5, 0.4711], ["N", 0.0, 0.8333, 0.4711], ["N", 1.0, 0.3333, 0.4711], ["Ga", 0.1667, 0.6667, 0.4296], ["Ga", 0.3333, 1.0, 0.4296], ["Ga", 0.1667, 0.1667, 0.4296], ["Ga", 0.3333, 0.5, 0.4296], ["Ga", 0.5, 0.8333, 0.4296], ["Ga", 0.5, 0.3333, 0.4296], ["Ga", 0.6667, 0.6667, 0.4296], ["Ga", 0.8333, 1.0, 0.4296], ["Ga", 0.6667, 0.1667, 0.4296], ["Ga", 0.8333, 0.5, 0.4296], ["Ga", 0.0, 0.8333, 0.4296], ["Ga", 1.0, 0.3333, 0.4296], ["N", 0.0, 0.5, 0.416], ["N", 0.1667, 0.8333, 0.416], ["N", 0.0, 0.0, 0.416], ["N", 0.1667, 0.3333, 0.416], ["N", 0.3333, 0.6667, 0.416], ["N", 0.3333, 0.1667, 0.416], ["N", 0.5, 0.5, 0.416], ["N", 0.6667, 0.8333, 0.416], ["N", 0.5, 0.0, 0.416], ["N", 0.6667, 0.3333, 0.416], ["N", 0.8333, 0.6667, 0.416], ["N", 0.8333, 0.1667, 0.416], ["Ga", 0.0, 0.5, 0.3745], ["Ga", 0.1667, 0.8333, 0.3745], ["Ga", 0.0, 0.0, 0.3745], ["Ga", 0.1667, 0.3333, 0.3745], ["Ga", 0.3333, 0.6667, 0.3745], ["Ga", 0.3333, 0.1667, 0.3745], ["Ga", 0.5, 0.5, 0.3745], ["Ga", 0.6667, 0.8333, 0.3745], ["Ga", 0.5, 0.0, 0.3745], ["Ga", 0.6667, 0.3333, 0.3745], ["Ga", 0.8333, 0.6667, 0.3745], ["Ga", 0.8333, 0.1667, 0.3745], ["N", 0.1667, 0.6667, 0.361], ["N", 0.3333, 1.0, 0.361], ["N", 0.1667, 0.1667, 0.361], ["N", 0.3333, 0.5, 0.361], ["N", 0.5, 0.8333, 0.361], ["N", 0.5, 0.3333, 0.361], ["N", 0.6667, 0.6667, 0.361], ["N", 0.8333, 1.0, 0.361], ["N", 0.6667, 0.1667, 0.361], ["N", 0.8333, 0.5, 0.361], ["N", 0.0, 0.8333, 0.361], ["N", 1.0, 0.3333, 0.361], ["H", 0.3333, 1.0, 0.3393], ["H", 0.1667, 0.1667, 0.3393], ["H", 0.3333, 0.5, 0.3393], ["H", 0.5, 0.8333, 0.3393], ["H", 0.6667, 0.6667, 0.3393], ["H", 0.6667, 0.1667, 0.3393], ["H", 0.8333, 0.5, 0.3393], ["H", 0.0, 0.8333, 0.3393], ["H", 1.0, 0.3333, 0.3393], ["Ga", 0.001, 0.5026, 0.9999], ["Ga", 0.1667, 0.8363, 0.999], ["Ga", 0.0029, 0.001, 0.0023], ["Ga", 0.1671, 0.3353, 0.9971], ["Ga", 0.3375, 0.6677, 0.0028], ["Ga", 0.3307, 0.1656, 0.0016], ["Ga", 0.4973, 0.4969, 0.0001], ["Ga", 0.667, 0.8314, 0.0004], ["Ga", 0.5006, 0.9975, 0.9985], ["Ga", 0.662, 0.3289, 0.0009], ["Ga", 0.8335, 0.6665, 0.0017], ["Ga", 0.8361, 0.1675, 0.0007], ["N", 0.1689, 0.6707, 0.0133], ["N", 0.3354, 0.999, 0.0128], ["N", 0.1667, 0.1713, 0.0141], ["N", 0.3323, 0.4977, 0.0139], ["N", 0.5039, 0.8358, 0.0143], ["N", 0.4977, 0.3316, 0.0144], ["N", 0.6648, 0.6648, 0.0137], ["N", 0.8332, 0.9986, 0.0137], ["N", 0.6664, 0.1633, 0.0134], ["N", 0.8314, 0.4968, 0.0134], ["N", 0.0011, 0.8327, 0.0145], ["N", 0.0015, 0.3359, 0.013], ["Ga", 0.1667, 0.6676, 0.0548], ["Ga", 0.3339, 0.9994, 0.0546], ["Ga", 0.167, 0.1685, 0.0551], ["Ga", 0.3328, 0.4985, 0.055], ["Ga", 0.501, 0.8344, 0.0553], ["Ga", 0.4998, 0.3334, 0.0553], ["Ga", 0.666, 0.6663, 0.055], ["Ga", 0.833, 0.9997, 0.0551], ["Ga", 0.6664, 0.1657, 0.0548], ["Ga", 0.8332, 0.4991, 0.0549], ["Ga", 0.0007, 0.8333, 0.0554], ["Ga", 0.0011, 0.3339, 0.0545], ["N", 0.0, 0.5, 0.0686], ["N", 0.1667, 0.8333, 0.0686], ["N", 0.0, 0.0, 0.0686], ["N", 0.1667, 0.3333, 0.0686], ["N", 0.3333, 0.6667, 0.0686], ["N", 0.3333, 0.1667, 0.0686], ["N", 0.5, 0.5, 0.0686], ["N", 0.6667, 0.8333, 0.0686], ["N", 0.5, 0.0, 0.0686], ["N", 0.6667, 0.3333, 0.0686], ["N", 0.8333, 0.6667, 0.0686], ["N", 0.8333, 0.1667, 0.0686], ["Ga", 0.0, 0.5, 0.1101], ["Ga", 0.1667, 0.8333, 0.1101], ["Ga", 0.0, 0.0, 0.1101], ["Ga", 0.1667, 0.3333, 0.1101], ["Ga", 0.3333, 0.6667, 0.1101], ["Ga", 0.3333, 0.1667, 0.1101], ["Ga", 0.5, 0.5, 0.1101], ["Ga", 0.6667, 0.8333, 0.1101], ["Ga", 0.5, 0.0, 0.1101], ["Ga", 0.6667, 0.3333, 0.1101], ["Ga", 0.8333, 0.6667, 0.1101], ["Ga", 0.8333, 0.1667, 0.1101], ["N", 0.1667, 0.6667, 0.1237], ["N", 0.3333, 1.0, 0.1237], ["N", 0.1667, 0.1667, 0.1237], ["N", 0.3333, 0.5, 0.1237], ["N", 0.5, 0.8333, 0.1237], ["N", 0.5, 0.3333, 0.1237], ["N", 0.6667, 0.6667, 0.1237], ["N", 0.8333, 1.0, 0.1237], ["N", 0.6667, 0.1667, 0.1237], ["N", 0.8333, 0.5, 0.1237], ["N", 0.0, 0.8333, 0.1237], ["N", 1.0, 0.3333, 0.1237], ["Ga", 0.1667, 0.6667, 0.1652], ["Ga", 0.3333, 1.0, 0.1652], ["Ga", 0.1667, 0.1667, 0.1652], ["Ga", 0.3333, 0.5, 0.1652], ["Ga", 0.5, 0.8333, 0.1652], ["Ga", 0.5, 0.3333, 0.1652], ["Ga", 0.6667, 0.6667, 0.1652], ["Ga", 0.8333, 1.0, 0.1652], ["Ga", 0.6667, 0.1667, 0.1652], ["Ga", 0.8333, 0.5, 0.1652], ["Ga", 0.0, 0.8333, 0.1652], ["Ga", 1.0, 0.3333, 0.1652], ["N", 0.0, 0.5, 0.1787], ["N", 0.1667, 0.8333, 0.1787], ["N", 0.0, 0.0, 0.1787], ["N", 0.1667, 0.3333, 0.1787], ["N", 0.3333, 0.6667, 0.1787], ["N", 0.3333, 0.1667, 0.1787], ["N", 0.5, 0.5, 0.1787], ["N", 0.6667, 0.8333, 0.1787], ["N", 0.5, 0.0, 0.1787], ["N", 0.6667, 0.3333, 0.1787], ["N", 0.8333, 0.6667, 0.1787], ["N", 0.8333, 0.1667, 0.1787], ["Ga", 0.0, 0.5, 0.2202], ["Ga", 0.1667, 0.8333, 0.2202], ["Ga", 0.0, 0.0, 0.2202], ["Ga", 0.1667, 0.3333, 0.2202], ["Ga", 0.3333, 0.6667, 0.2202], ["Ga", 0.3333, 0.1667, 0.2202], ["Ga", 0.5, 0.5, 0.2202], ["Ga", 0.6667, 0.8333, 0.2202], ["Ga", 0.5, 0.0, 0.2202], ["Ga", 0.6667, 0.3333, 0.2202], ["Ga", 0.8333, 0.6667, 0.2202], ["Ga", 0.8333, 0.1667, 0.2202], ["N", 0.1667, 0.6667, 0.2338], ["N", 0.3333, 1.0, 0.2338], ["N", 0.1667, 0.1667, 0.2338], ["N", 0.3333, 0.5, 0.2338], ["N", 0.5, 0.8333, 0.2338], ["N", 0.5, 0.3333, 0.2338], ["N", 0.6667, 0.6667, 0.2338], ["N", 0.8333, 1.0, 0.2338], ["N", 0.6667, 0.1667, 0.2338], ["N", 0.8333, 0.5, 0.2338], ["N", 0.0, 0.8333, 0.2338], ["N", 1.0, 0.3333, 0.2338], ["H", 0.3333, 1.0, 0.2554], ["H", 0.1667, 0.1667, 0.2554], ["H", 0.3333, 0.5, 0.2554], ["H", 0.5, 0.8333, 0.2554], ["H", 0.6667, 0.6667, 0.2554], ["H", 0.6667, 0.1667, 0.2554], ["H", 0.8333, 0.5, 0.2554], ["H", 0.0, 0.8333, 0.2554], ["H", 1.0, 0.3333, 0.2554], ["O", 0.9998, 0.5207, 0.6332], ["O", 0.8489, 0.1841, 0.633], ["O", 0.5144, 0.5384, 0.8182], ["O", 0.8883, 0.3692, 0.6875], ["O", 0.5022, 0.4842, 0.9613], ["Hf", 0.3343, 0.3486, 0.6588], ["O", 0.1235, 0.7628, 0.7313], ["O", 0.9026, 0.1022, 0.6967], ["O", 0.1523, 0.8561, 0.9596], ["O", 0.1204, 0.8647, 0.9045], ["O", 0.4881, 0.5103, 0.6363], ["Hf", 0.439, 0.8909, 0.8266], ["N", 0.9894, 0.0114, 0.6359], ["O", 0.7759, 0.8421, 0.8604], ["Hf", 0.7764, 0.188, 0.7097], ["O", 0.0785, 0.803, 0.7891], ["In", 0.6823, 0.8356, 0.7207], ["Hf", 0.049, 0.9579, 0.7784], ["In", 0.6768, 0.1678, 0.9396], ["O", 0.6527, 0.2375, 0.7355], ["Hf", 0.9868, 0.1689, 0.655], ["O", 0.283, 0.4683, 0.785], ["O", 0.0031, 0.7166, 0.8549], ["O", 0.3649, 0.6756, 0.9641], ["O", 0.3063, 0.8652, 0.6778], ["O", 0.5508, 0.6848, 0.9126], ["O", 0.186, 0.133, 0.801], ["O", 0.9818, 0.2271, 0.8005], ["Hf", 0.6148, 0.4266, 0.8271], ["In", 0.3601, 0.5959, 0.7127], ["O", 0.11, 0.0463, 0.8578], ["O", 0.4991, 0.0251, 0.6316], ["In", 0.7363, 0.1027, 0.8764], ["Hf", 0.4891, 0.8069, 0.9346], ["O", 0.1694, 0.3509, 0.9582], ["O", 0.1637, 0.2104, 0.6828], ["In", 0.9934, 0.6804, 0.9367], ["O", 0.5237, 0.7873, 0.8039], ["O", 0.3282, 0.6971, 0.6341], ["Hf", 0.0837, 0.3831, 0.7696], ["O", 0.6386, 0.3805, 0.6809], ["O", 0.6475, 0.8355, 0.6343], ["O", 0.1881, 0.5651, 0.689], ["In", 0.1779, 0.7348, 0.8814], ["In", 0.5697, 0.0454, 0.7629], ["O", 0.2929, 0.702, 0.9135], ["O", 0.9217, 0.3532, 0.7414], ["O", 0.6746, 0.9904, 0.9142], ["O", 0.5146, 0.6732, 0.7447], ["In", 0.5234, 0.3392, 0.7184], ["In", 0.5848, 0.6674, 0.8706], ["Hf", 0.5301, 0.1831, 0.6592], ["Hf", 0.1566, 0.0149, 0.9352], ["Hf", 0.0856, 0.1883, 0.8321], ["O", 0.9786, 0.9915, 0.9103], ["In", 0.4889, 0.5224, 0.772], ["O", 0.3063, 0.1525, 0.9627], ["O", 0.638, 0.4396, 0.915], ["O", 0.4, 0.9018, 0.7378], ["Hf", 0.8388, 0.2692, 0.8207], ["O", 0.6679, 0.8245, 0.9599], ["N", 0.5297, 0.359, 0.7645], ["Hf", 0.9335, 0.7497, 0.7126], ["O", 0.6209, 0.287, 0.963], ["O", 0.7144, 0.0193, 0.7396], ["O", 0.8365, 0.1614, 0.9613], ["Hf", 0.2839, 0.9508, 0.7131], ["N", 0.3515, 0.1858, 0.6393], ["O", 0.188, 0.5719, 0.7459], ["O", 0.1482, 0.8277, 0.6317], ["Hf", 0.7893, 0.4729, 0.8873], ["Hf", 0.3392, 0.5671, 0.8233], ["Hf", 0.8276, 0.4827, 0.6582], ["O", 0.6603, 0.5306, 0.8629], ["O", 0.1703, 0.3337, 0.6355], ["In", 0.9828, 0.6278, 0.8151], ["O", 0.775, 0.3852, 0.8467], ["In", 0.1828, 0.5236, 0.9408], ["N", 0.9578, 0.4501, 0.7949], ["O", 0.4027, 0.1484, 0.6966], ["O", 0.6956, 0.2246, 0.7905], ["In", 0.4665, 0.3047, 0.9385], ["O", 0.8383, 0.6719, 0.9629], ["N", 0.9841, 0.645, 0.6827], ["O", 0.621, 0.0883, 0.6823], ["O", 0.6796, 0.3214, 0.632], ["O", 0.0116, 0.0101, 0.9635], ["N", 0.6525, 0.0437, 0.8358], ["In", 0.8465, 0.0002, 0.9405], ["O", 0.2497, 0.6913, 0.8144], ["In", 0.2452, 0.775, 0.7694], ["O", 0.5096, 0.9766, 0.9585], ["In", 0.3751, 0.1633, 0.7845], ["O", 0.2172, 0.0556, 0.7471], ["Hf", 0.0711, 0.1022, 0.718], ["O", 0.2224, 0.3827, 0.8421], ["O", 0.4113, 0.4394, 0.698], ["In", 0.157, 0.9986, 0.652], ["In", 0.7248, 0.9059, 0.8204], ["O", 0.4482, 0.2351, 0.8333], ["O", 0.9281, 0.2007, 0.8541], ["O", 0.7638, 0.531, 0.7981], ["O", 0.1048, 0.2451, 0.7456], ["Hf", 0.9559, 0.8597, 0.8774], ["Hf", 0.163, 0.6825, 0.6563], ["O", 0.9143, 0.9506, 0.807], ["In", 0.3195, 0.1002, 0.8651], ["O", 0.8616, 0.563, 0.7364], ["Hf", 0.0267, 0.5367, 0.7154], ["O", 0.0202, 0.5334, 0.961], ["O", 0.4302, 0.7048, 0.8563], ["O", 0.9955, 0.555, 0.9019], ["O", 0.0985, 0.9437, 0.6955], ["O", 0.3364, 0.9189, 0.8609], ["O", 0.734, 0.2655, 0.9], ["O", 0.8416, 0.688, 0.9044], ["N", 0.3997, 0.9837, 0.7929], ["O", 0.9367, 0.9135, 0.7414], ["Hf", 0.7794, 0.4051, 0.7655], ["O", 0.7937, 0.6241, 0.635], ["In", 0.6611, 0.6843, 0.6579], ["In", 0.5033, 0.8763, 0.6571], ["In", 0.6727, 0.6291, 0.9369], ["O", 0.3261, 0.154, 0.9078], ["O", 0.5184, 0.7602, 0.6891], ["N", 0.7569, 0.7278, 0.697]]}, "structure_after_r2scan": {"lattice_angstrom": [[9.567, 5.524, 0.0], [-9.567, 5.524, 0.0], [0.0, 0.0, 47.176]], "sites_fractional": [["Ga", 0.9995, 0.5008, 0.5937], ["Ga", 0.1628, 0.8336, 0.5926], ["Ga", 0.9945, 0.9998, 0.5959], ["Ga", 0.1663, 0.3346, 0.5947], ["Ga", 0.3337, 0.6711, 0.595], ["Ga", 0.3353, 0.1708, 0.597], ["Ga", 0.5001, 0.5037, 0.5957], ["Ga", 0.6654, 0.8376, 0.5951], ["Ga", 0.4979, 0.0031, 0.5927], ["Ga", 0.6676, 0.3326, 0.593], ["Ga", 0.8298, 0.6638, 0.596], ["Ga", 0.8311, 0.1679, 0.5943], ["N", 0.1662, 0.6676, 0.5805], ["N", 0.3301, 0.0037, 0.5809], ["N", 0.1675, 0.1679, 0.5818], ["N", 0.3331, 0.5028, 0.582], ["N", 0.4988, 0.8359, 0.5808], ["N", 0.5004, 0.3369, 0.5819], ["N", 0.6655, 0.669, 0.5821], ["N", 0.8308, 0.0011, 0.5808], ["N", 0.6662, 0.167, 0.5797], ["N", 0.8331, 0.5009, 0.5807], ["N", 0.9936, 0.8318, 0.5814], ["N", 0.0013, 0.3354, 0.581], ["Ga", 0.1669, 0.6666, 0.5395], ["Ga", 0.3329, 0.0012, 0.5397], ["Ga", 0.167, 0.1665, 0.5404], ["Ga", 0.3333, 0.5003, 0.5402], ["Ga", 0.5001, 0.8335, 0.5397], ["Ga", 0.4994, 0.3335, 0.5402], ["Ga", 0.6668, 0.667, 0.5404], ["Ga", 0.8331, 0.9999, 0.5399], ["Ga", 0.6672, 0.1667, 0.5391], ["Ga", 0.8336, 0.5007, 0.5396], ["Ga", 0.9982, 0.8331, 0.5401], ["Ga", 0.0004, 0.3336, 0.5398], ["N", 0.0, 0.5, 0.5261], ["N", 0.1667, 0.8333, 0.5261], ["N", 0.0, 0.0, 0.5261], ["N", 0.1667, 0.3333, 0.5261], ["N", 0.3333, 0.6667, 0.5261], ["N", 0.3333, 0.1667, 0.5261], ["N", 0.5, 0.5, 0.5261], ["N", 0.6667, 0.8333, 0.5261], ["N", 0.5, 0.0, 0.5261], ["N", 0.6667, 0.3333, 0.5261], ["N", 0.8333, 0.6667, 0.5261], ["N", 0.8333, 0.1667, 0.5261], ["Ga", 0.0, 0.5, 0.4846], ["Ga", 0.1667, 0.8333, 0.4846], ["Ga", 0.0, 0.0, 0.4846], ["Ga", 0.1667, 0.3333, 0.4846], ["Ga", 0.3333, 0.6667, 0.4846], ["Ga", 0.3333, 0.1667, 0.4846], ["Ga", 0.5, 0.5, 0.4846], ["Ga", 0.6667, 0.8333, 0.4846], ["Ga", 0.5, 0.0, 0.4846], ["Ga", 0.6667, 0.3333, 0.4846], ["Ga", 0.8333, 0.6667, 0.4846], ["Ga", 0.8333, 0.1667, 0.4846], ["N", 0.1667, 0.6667, 0.4711], ["N", 0.3333, 1.0, 0.4711], ["N", 0.1667, 0.1667, 0.4711], ["N", 0.3333, 0.5, 0.4711], ["N", 0.5, 0.8333, 0.4711], ["N", 0.5, 0.3333, 0.4711], ["N", 0.6667, 0.6667, 0.4711], ["N", 0.8333, 1.0, 0.4711], ["N", 0.6667, 0.1667, 0.4711], ["N", 0.8333, 0.5, 0.4711], ["N", 0.0, 0.8333, 0.4711], ["N", 1.0, 0.3333, 0.4711], ["Ga", 0.1667, 0.6667, 0.4296], ["Ga", 0.3333, 1.0, 0.4296], ["Ga", 0.1667, 0.1667, 0.4296], ["Ga", 0.3333, 0.5, 0.4296], ["Ga", 0.5, 0.8333, 0.4296], ["Ga", 0.5, 0.3333, 0.4296], ["Ga", 0.6667, 0.6667, 0.4296], ["Ga", 0.8333, 1.0, 0.4296], ["Ga", 0.6667, 0.1667, 0.4296], ["Ga", 0.8333, 0.5, 0.4296], ["Ga", 0.0, 0.8333, 0.4296], ["Ga", 1.0, 0.3333, 0.4296], ["N", 0.0, 0.5, 0.416], ["N", 0.1667, 0.8333, 0.416], ["N", 0.0, 0.0, 0.416], ["N", 0.1667, 0.3333, 0.416], ["N", 0.3333, 0.6667, 0.416], ["N", 0.3333, 0.1667, 0.416], ["N", 0.5, 0.5, 0.416], ["N", 0.6667, 0.8333, 0.416], ["N", 0.5, 0.0, 0.416], ["N", 0.6667, 0.3333, 0.416], ["N", 0.8333, 0.6667, 0.416], ["N", 0.8333, 0.1667, 0.416], ["Ga", 0.0, 0.5, 0.3745], ["Ga", 0.1667, 0.8333, 0.3745], ["Ga", 0.0, 0.0, 0.3745], ["Ga", 0.1667, 0.3333, 0.3745], ["Ga", 0.3333, 0.6667, 0.3745], ["Ga", 0.3333, 0.1667, 0.3745], ["Ga", 0.5, 0.5, 0.3745], ["Ga", 0.6667, 0.8333, 0.3745], ["Ga", 0.5, 0.0, 0.3745], ["Ga", 0.6667, 0.3333, 0.3745], ["Ga", 0.8333, 0.6667, 0.3745], ["Ga", 0.8333, 0.1667, 0.3745], ["N", 0.1667, 0.6667, 0.361], ["N", 0.3333, 1.0, 0.361], ["N", 0.1667, 0.1667, 0.361], ["N", 0.3333, 0.5, 0.361], ["N", 0.5, 0.8333, 0.361], ["N", 0.5, 0.3333, 0.361], ["N", 0.6667, 0.6667, 0.361], ["N", 0.8333, 1.0, 0.361], ["N", 0.6667, 0.1667, 0.361], ["N", 0.8333, 0.5, 0.361], ["N", 0.0, 0.8333, 0.361], ["N", 1.0, 0.3333, 0.361], ["H", 0.3333, 1.0, 0.3393], ["H", 0.1667, 0.1667, 0.3393], ["H", 0.3333, 0.5, 0.3393], ["H", 0.5, 0.8333, 0.3393], ["H", 0.6667, 0.6667, 0.3393], ["H", 0.6667, 0.1667, 0.3393], ["H", 0.8333, 0.5, 0.3393], ["H", 0.0, 0.8333, 0.3393], ["H", 1.0, 0.3333, 0.3393], ["Ga", 0.0019, 0.5013, 0.9998], ["Ga", 0.1674, 0.8349, 0.9991], ["Ga", 0.0041, 0.9998, 0.0021], ["Ga", 0.1681, 0.3341, 0.997], ["Ga", 0.3382, 0.6666, 0.0025], ["Ga", 0.331, 0.1641, 0.0014], ["Ga", 0.4981, 0.4956, 0.9999], ["Ga", 0.6677, 0.83, 0.0002], ["Ga", 0.5013, 0.996, 0.9983], ["Ga", 0.6628, 0.3274, 0.0006], ["Ga", 0.8342, 0.6653, 0.0016], ["Ga", 0.8373, 0.1663, 0.0005], ["N", 0.1697, 0.6695, 0.0133], ["N", 0.3362, 0.998, 0.0128], ["N", 0.1676, 0.1702, 0.014], ["N", 0.3332, 0.4967, 0.0138], ["N", 0.5047, 0.8347, 0.0141], ["N", 0.4985, 0.3302, 0.0142], ["N", 0.6656, 0.6635, 0.0136], ["N", 0.8342, 0.9975, 0.0135], ["N", 0.6673, 0.1619, 0.0132], ["N", 0.8322, 0.4954, 0.0133], ["N", 0.002, 0.8318, 0.0145], ["N", 0.0025, 0.3347, 0.0129], ["Ga", 0.1668, 0.6675, 0.0548], ["Ga", 0.334, 0.9994, 0.0546], ["Ga", 0.1671, 0.1684, 0.0551], ["Ga", 0.3328, 0.4984, 0.0549], ["Ga", 0.5011, 0.8344, 0.0552], ["Ga", 0.4998, 0.3332, 0.0552], ["Ga", 0.666, 0.6661, 0.055], ["Ga", 0.8331, 0.9996, 0.055], ["Ga", 0.6664, 0.1655, 0.0547], ["Ga", 0.8332, 0.4989, 0.0549], ["Ga", 0.0007, 0.8332, 0.0554], ["Ga", 0.0012, 0.3338, 0.0545], ["N", 0.0, 0.5, 0.0686], ["N", 0.1667, 0.8333, 0.0686], ["N", 0.0, 0.0, 0.0686], ["N", 0.1667, 0.3333, 0.0686], ["N", 0.3333, 0.6667, 0.0686], ["N", 0.3333, 0.1667, 0.0686], ["N", 0.5, 0.5, 0.0686], ["N", 0.6667, 0.8333, 0.0686], ["N", 0.5, 0.0, 0.0686], ["N", 0.6667, 0.3333, 0.0686], ["N", 0.8333, 0.6667, 0.0686], ["N", 0.8333, 0.1667, 0.0686], ["Ga", 0.0, 0.5, 0.1101], ["Ga", 0.1667, 0.8333, 0.1101], ["Ga", 0.0, 0.0, 0.1101], ["Ga", 0.1667, 0.3333, 0.1101], ["Ga", 0.3333, 0.6667, 0.1101], ["Ga", 0.3333, 0.1667, 0.1101], ["Ga", 0.5, 0.5, 0.1101], ["Ga", 0.6667, 0.8333, 0.1101], ["Ga", 0.5, 0.0, 0.1101], ["Ga", 0.6667, 0.3333, 0.1101], ["Ga", 0.8333, 0.6667, 0.1101], ["Ga", 0.8333, 0.1667, 0.1101], ["N", 0.1667, 0.6667, 0.1237], ["N", 0.3333, 1.0, 0.1237], ["N", 0.1667, 0.1667, 0.1237], ["N", 0.3333, 0.5, 0.1237], ["N", 0.5, 0.8333, 0.1237], ["N", 0.5, 0.3333, 0.1237], ["N", 0.6667, 0.6667, 0.1237], ["N", 0.8333, 1.0, 0.1237], ["N", 0.6667, 0.1667, 0.1237], ["N", 0.8333, 0.5, 0.1237], ["N", 0.0, 0.8333, 0.1237], ["N", 1.0, 0.3333, 0.1237], ["Ga", 0.1667, 0.6667, 0.1652], ["Ga", 0.3333, 1.0, 0.1652], ["Ga", 0.1667, 0.1667, 0.1652], ["Ga", 0.3333, 0.5, 0.1652], ["Ga", 0.5, 0.8333, 0.1652], ["Ga", 0.5, 0.3333, 0.1652], ["Ga", 0.6667, 0.6667, 0.1652], ["Ga", 0.8333, 1.0, 0.1652], ["Ga", 0.6667, 0.1667, 0.1652], ["Ga", 0.8333, 0.5, 0.1652], ["Ga", 0.0, 0.8333, 0.1652], ["Ga", 1.0, 0.3333, 0.1652], ["N", 0.0, 0.5, 0.1787], ["N", 0.1667, 0.8333, 0.1787], ["N", 0.0, 0.0, 0.1787], ["N", 0.1667, 0.3333, 0.1787], ["N", 0.3333, 0.6667, 0.1787], ["N", 0.3333, 0.1667, 0.1787], ["N", 0.5, 0.5, 0.1787], ["N", 0.6667, 0.8333, 0.1787], ["N", 0.5, 0.0, 0.1787], ["N", 0.6667, 0.3333, 0.1787], ["N", 0.8333, 0.6667, 0.1787], ["N", 0.8333, 0.1667, 0.1787], ["Ga", 0.0, 0.5, 0.2202], ["Ga", 0.1667, 0.8333, 0.2202], ["Ga", 0.0, 0.0, 0.2202], ["Ga", 0.1667, 0.3333, 0.2202], ["Ga", 0.3333, 0.6667, 0.2202], ["Ga", 0.3333, 0.1667, 0.2202], ["Ga", 0.5, 0.5, 0.2202], ["Ga", 0.6667, 0.8333, 0.2202], ["Ga", 0.5, 0.0, 0.2202], ["Ga", 0.6667, 0.3333, 0.2202], ["Ga", 0.8333, 0.6667, 0.2202], ["Ga", 0.8333, 0.1667, 0.2202], ["N", 0.1667, 0.6667, 0.2338], ["N", 0.3333, 1.0, 0.2338], ["N", 0.1667, 0.1667, 0.2338], ["N", 0.3333, 0.5, 0.2338], ["N", 0.5, 0.8333, 0.2338], ["N", 0.5, 0.3333, 0.2338], ["N", 0.6667, 0.6667, 0.2338], ["N", 0.8333, 1.0, 0.2338], ["N", 0.6667, 0.1667, 0.2338], ["N", 0.8333, 0.5, 0.2338], ["N", 0.0, 0.8333, 0.2338], ["N", 1.0, 0.3333, 0.2338], ["H", 0.3333, 1.0, 0.2554], ["H", 0.1667, 0.1667, 0.2554], ["H", 0.3333, 0.5, 0.2554], ["H", 0.5, 0.8333, 0.2554], ["H", 0.6667, 0.6667, 0.2554], ["H", 0.6667, 0.1667, 0.2554], ["H", 0.8333, 0.5, 0.2554], ["H", 0.0, 0.8333, 0.2554], ["H", 1.0, 0.3333, 0.2554], ["O", 0.9986, 0.5181, 0.633], ["O", 0.8517, 0.1812, 0.6324], ["O", 0.5156, 0.5292, 0.8187], ["O", 0.8856, 0.3644, 0.6873], ["O", 0.5043, 0.4814, 0.9611], ["Hf", 0.334, 0.3445, 0.6588], ["O", 0.1233, 0.7532, 0.7312], ["O", 0.9028, 0.0981, 0.6963], ["O", 0.1542, 0.8518, 0.9596], ["O", 0.1241, 0.8607, 0.9042], ["O", 0.4865, 0.5049, 0.6358], ["Hf", 0.4413, 0.883, 0.8264], ["N", 0.9924, 0.009, 0.6355], ["O", 0.7783, 0.8319, 0.8598], ["Hf", 0.7763, 0.183, 0.7095], ["O", 0.0793, 0.7967, 0.789], ["In", 0.6814, 0.829, 0.7203], ["Hf", 0.0548, 0.9542, 0.7783], ["In", 0.6784, 0.1642, 0.9395], ["O", 0.6517, 0.2297, 0.7352], ["Hf", 0.9877, 0.1647, 0.6545], ["O", 0.2866, 0.4618, 0.7844], ["O", 0.0053, 0.7102, 0.855], ["O", 0.3656, 0.6722, 0.9639], ["O", 0.3061, 0.862, 0.6777], ["O", 0.5543, 0.6829, 0.9123], ["O", 0.1909, 0.1297, 0.8008], ["O", 0.984, 0.2225, 0.8001], ["Hf", 0.619, 0.4196, 0.8272], ["In", 0.3594, 0.5897, 0.7131], ["O", 0.1117, 0.0367, 0.8574], ["O", 0.497, 0.0202, 0.6314], ["In", 0.736, 0.0973, 0.876], ["Hf", 0.4911, 0.8034, 0.9345], ["O", 0.1715, 0.3478, 0.958], ["O", 0.164, 0.2035, 0.6825], ["In", 0.995, 0.6753, 0.9368], ["O", 0.5287, 0.7804, 0.8035], ["O", 0.3276, 0.6934, 0.6337], ["Hf", 0.0862, 0.3759, 0.7692], ["O", 0.6347, 0.3767, 0.6804], ["O", 0.6455, 0.8308, 0.6341], ["O", 0.1872, 0.5597, 0.6886], ["In", 0.1806, 0.7301, 0.8814], ["In", 0.5711, 0.0354, 0.7628], ["O", 0.2967, 0.6985, 0.9131], ["O", 0.923, 0.3467, 0.7412], ["O", 0.6747, 0.9865, 0.914], ["O", 0.5185, 0.6648, 0.7443], ["In", 0.5214, 0.3317, 0.7185], ["In", 0.5856, 0.6593, 0.8705], ["Hf", 0.5292, 0.1778, 0.6589], ["Hf", 0.1592, 0.01, 0.9352], ["Hf", 0.0835, 0.1763, 0.8315], ["O", 0.9802, 0.9855, 0.91], ["In", 0.4943, 0.5174, 0.7725], ["O", 0.3083, 0.1492, 0.9625], ["O", 0.6383, 0.4364, 0.9146], ["O", 0.4018, 0.8926, 0.7372], ["Hf", 0.8407, 0.2626, 0.8202], ["O", 0.6694, 0.821, 0.9598], ["N", 0.5322, 0.3521, 0.7644], ["Hf", 0.9324, 0.7425, 0.7127], ["O", 0.6241, 0.2855, 0.9626], ["O", 0.7167, 0.0132, 0.7392], ["O", 0.8383, 0.1581, 0.961], ["Hf", 0.2845, 0.9449, 0.7137], ["N", 0.3515, 0.1825, 0.6388], ["O", 0.1903, 0.5643, 0.7454], ["O", 0.1484, 0.8242, 0.6316], ["Hf", 0.7915, 0.4674, 0.8873], ["Hf", 0.3394, 0.5559, 0.8231], ["Hf", 0.8264, 0.4787, 0.6583], ["O", 0.6643, 0.5252, 0.8627], ["O", 0.1716, 0.3297, 0.6352], ["In", 0.9848, 0.621, 0.8151], ["O", 0.7783, 0.3807, 0.8465], ["In", 0.1853, 0.52, 0.9404], ["N", 0.9582, 0.4438, 0.7942], ["O", 0.4028, 0.1411, 0.6964], ["O", 0.6975, 0.2173, 0.7902], ["In", 0.4684, 0.3016, 0.9384], ["O", 0.8397, 0.6681, 0.9629], ["N", 0.9845, 0.6401, 0.6826], ["O", 0.6234, 0.0838, 0.6817], ["O", 0.6788, 0.3167, 0.6318], ["O", 0.0136, 0.0067, 0.9633], ["N", 0.6547, 0.036, 0.8352], ["In", 0.8483, 0.9965, 0.9402], ["O", 0.2519, 0.6818, 0.8134], ["In", 0.2464, 0.7673, 0.7694], ["O", 0.5116, 0.974, 0.9584], ["In", 0.3804, 0.1562, 0.7852], ["O", 0.2234, 0.0476, 0.7477], ["Hf", 0.0654, 0.0947, 0.7173], ["O", 0.2218, 0.3715, 0.8414], ["O", 0.4103, 0.434, 0.698], ["In", 0.1587, 0.9945, 0.6525], ["In", 0.7284, 0.8985, 0.8205], ["O", 0.4525, 0.2268, 0.8328], ["O", 0.9275, 0.1915, 0.8537], ["O", 0.7647, 0.525, 0.7978], ["O", 0.1054, 0.2373, 0.7452], ["Hf", 0.9578, 0.8529, 0.8772], ["Hf", 0.1632, 0.6786, 0.6562], ["O", 0.9223, 0.9536, 0.8073], ["In", 0.3217, 0.0944, 0.865], ["O", 0.8586, 0.5543, 0.7359], ["Hf", 0.0268, 0.5304, 0.7153], ["O", 0.0229, 0.5291, 0.9609], ["O", 0.429, 0.6937, 0.856], ["O", 0.9979, 0.5499, 0.9016], ["O", 0.0999, 0.9386, 0.6959], ["O", 0.3381, 0.9124, 0.8602], ["O", 0.7348, 0.2605, 0.8996], ["O", 0.8451, 0.6817, 0.9045], ["N", 0.4022, 0.9742, 0.7925], ["O", 0.94, 0.9086, 0.7418], ["Hf", 0.7786, 0.3982, 0.7651], ["O", 0.7929, 0.6198, 0.6347], ["In", 0.6589, 0.6785, 0.6576], ["In", 0.5027, 0.8719, 0.6573], ["In", 0.675, 0.6258, 0.9368], ["O", 0.3285, 0.1489, 0.9075], ["O", 0.5168, 0.7519, 0.6889], ["N", 0.7624, 0.7302, 0.6958]]}, "definitions": "The barrier for holes is the channel's valence edge less the insulator's, and that for electrons is the insulator's conduction edge less the channel's. By our own rule, the glass's valence edge passes over one filled level for every 20 anions, which in oxides usually puts it 0.2 to 0.7 eV under the highest, and with nitrogen can put it further. Its conduction edge passes over up to as many empty levels that are spread over fewer than ten atoms.", "run_times": ["r²SCAN and HSE06 on the channel's crystal (4 atoms): 11 s on 16 vCPUs (Intel Xeon).", "melt, quench and vibrations of the glass with PET-MAD, 6 runs (112 atoms): 1,562 to 2,369 s each on 4 vCPUs (AMD EPYC, Intel Xeon).", "r²SCAN relaxation of the glass in the DFT code, 6 runs (112 atoms): 341 to 787 s each on 16 vCPUs (Intel Xeon).", "levels of the glass in the DFT code, once with HSE06 and twice with dielectric-dependent PBE0, 6 runs (112 atoms): 690 to 1,390 s each on 16 vCPUs (Intel Xeon).", "melt and quench of the insulator on the channel with PET-MAD, 10 runs (294 atoms): 1,203 to 3,436 s each on 16 vCPUs (AMD EPYC).", "r²SCAN relaxation of the stack in the DFT code, 10 runs (384 atoms): 500 to 1,212 s each on 16 vCPUs (Intel Xeon)."]}